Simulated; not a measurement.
{"formula": "NiRhSi2", "space_group": "P4mm", "property": "electric field gradients and quadrupole couplings", "method": {"name": "r²SCAN", "program": "our DFT code", "known_error": "In our tests on 74 crystals, 83 quadrupole couplings of various elements lay typically 10% from the measured ones, and within 25% four times in five, though small ones can be far off."}, "notes": ["The gradients are for atoms at rest. Vzz is the tensor's principal value of largest size. A coupling is the size of eQVzz/h, for the isotope's tabulated quadrupole moment Q (Stone, IAEA, INDC(NDS)-0833, 2021). A site's number counts its element's sites in the structure's order.", "The gradient at Ni is less sure than the known error says. In our repeats of gradients over 0.3 × 10²¹ V/m² that passed our other checks, our DFT code's and VASP's sizes differed by over a quarter at 17 of 48 sites of Ni and 12 of 44 of Ir, against 4% of all others."], "caution": "Some of these results are doubtful; see the notes after them.", "values": {"sites": {"Ni": {"Vzz_1e21_V_per_m2": -1.12, "asymmetry": 0.0, "Vzz_axis": "along c (towards a neighbouring Si)", "isotope": "61Ni", "quadrupole_coupling_size_MHz": 4.38, "highest_NQR_line_MHz": 2.19}, "Rh": {"Vzz_1e21_V_per_m2": -4.38, "asymmetry": 0.0}, "Si1": {"Vzz_1e21_V_per_m2": -3.05, "asymmetry": 0.0}, "Si2": {"Vzz_1e21_V_per_m2": -3.76, "asymmetry": 0.0}}}, "structure": {"cell": {"a": 3.176, "c": 4.914}, "sites": [["Ni", "1a", 0, 0, 0], ["Rh", "1b", 0.5, 0.5, 0.3424], ["Si", "1a", 0, 0, 0.5325], ["Si", "1b", 0.5, 0.5, 0.842]], "relaxed_in": "r²SCAN", "starting_structure": "a calculated one from the Alexandria database"}, "ground_state": {"method": "r²SCAN", "program": "our DFT code", "energy_above_hull_meV_per_atom": 94, "magnetic_order": "none"}, "notes_on_the_results": {"notes": ["By Löwdin's projections, Ni's d orbitals hold 8.91 electrons, and dxy + dx²−y² − (dxz + dyz)/2 − dz² is +0.05, with z along the axis of Vzz. These counts move charge from anions to cations, so they compare only between sites with like neighbours, and to about 0.03 electron. A positive imbalance makes Vzz more positive, but uneven p orbitals, which aren't counted, often outweigh it.", "At Rh, Si1 and Si2, a coarser mesh of k-points may change the gradient by up to a quarter, or by 0.04 × 10²¹ V/m² where it is small."]}, "run_times": {"this_property": ["Our DFT code, r²SCAN single point with electric field gradients (4 atoms, 20,000 k-points): 25 s on 16 vCPUs (AMD EPYC).", "Our DFT code, r²SCAN single point with electric field gradients (4 atoms, 7,776 k-points): 32 s on 4 vCPUs (AMD EPYC).", "Our DFT code, r²SCAN single point (4 atoms, 4,050 k-points): 25 s on 4 vCPUs (AMD EPYC).", "Together these used 10 vCPU-minutes."]}}